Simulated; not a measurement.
{"formula": "NbN2F5", "space_group": "Imm2", "property": "electric field gradients and quadrupole couplings", "method": {"name": "r²SCAN+rVV10", "program": "dft", "known_error": "In our tests on 74 crystals, 83 quadrupole couplings of various elements lay typically 10% from the measured ones, and within 25% four times in five, though small ones can be far off."}, "notes": ["The gradients are for atoms at rest. Vzz is the tensor's principal value of largest size. A coupling is the size of eQVzz/h, for the isotope's tabulated quadrupole moment Q (Stone, IAEA, INDC(NDS)-0833, 2021). A site's number counts its element's sites in the structure's order.", "The remaining notes are on the crystal's structure and ground state.", "The gap of a halide in r²SCAN+rVV10 is typically 25 to 35% too narrow, by our tests."], "structure": {"cell": {"a": 7.185, "b": 8.498, "c": 4.198}, "sites": [["Nb", "2a", 0, 0, 0], ["N", "4c", 0.4239, 0, 0.4026], ["F", "2a", 0, 0, 0.4517], ["F", "8e", 0.1786, 0.152, 0.912]], "relaxed_in": "r²SCAN+rVV10", "starting_structure": "a calculated one from the Alexandria database"}, "values": {"sites": {"Nb": {"Vzz_1e21_V_per_m2": 20.8, "asymmetry": 0.03, "Vzz_axis": "along c (towards a neighbouring F)", "isotope": "93Nb", "quadrupole_coupling_size_MHz": 161, "highest_NQR_line_MHz": 26.9}, "N": {"Vzz_1e21_V_per_m2": -11.4, "asymmetry": 0.01, "isotope": "14N", "quadrupole_coupling_size_MHz": 5.61, "highest_NQR_line_MHz": 4.23}, "F1": {"Vzz_1e21_V_per_m2": 10.2, "asymmetry": 0.09}, "F2": {"Vzz_1e21_V_per_m2": 5.38, "asymmetry": 0.42}}}, "ground_state": {"method": "r²SCAN+rVV10", "program": "dft", "energy_above_hull_meV_per_atom": 61, "magnetic_order": "none"}, "notes_on_the_results": {"notes": ["By Löwdin's projections, Nb's d orbitals hold 2.66 electrons, and dxy + dx²−y² − (dxz + dyz)/2 − dz² is +0.10, with z along the axis of Vzz. These counts move charge from anions to cations, so they compare only between sites with like neighbours, and to about 0.03 electron. A positive imbalance makes Vzz more positive, but uneven p orbitals, which aren't counted, often outweigh it."]}, "run_times": {"this_property": ["r²SCAN+rVV10 single point with electric field gradients (8 atoms, 360 k-points): 16 s on 4 vCPUs (AMD EPYC).", "r²SCAN+rVV10 single point (8 atoms, 360 k-points): 19 s on 4 vCPUs (AMD EPYC).", "Together these used 2.3 vCPU-minutes."]}}